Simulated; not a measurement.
{"material": "amorphous Ti₈₆Nb₁₄ oxide", "family": "optical oxide films and glasses", "design": {"base": "Ti", "second": "Nb", "second_percent": 14, "third": null, "third_percent": 0, "fourth": null, "fourth_percent": 0}, "nominal_atomic_percent": {"Nb": 4.56, "O": 67.43, "Ti": 28.01}, "method": "The learned potential PET-MAD-S 1.6 cooled 6 melts of about 99 atoms (starting temperature 2700 to 3100 K) at 59 to 68 K/ps, with its pressure corrected to DFT's, to 45% of their starting temperature, and then to 300 K in a few ps. r²SCAN+rVV10 then relaxed each glass's atoms and volume at 0 K. Springs kept the hot anions from pairing. So fast a quench leaves more disorder than a real glass has, and the composition may really crystallise or unmix. VASP then calculated the cells in r²SCAN+rVV10 at one k-point, without spin. A cell counts as relaxed if no force is over 0.15 eV/Å. A learned potential proposes how the ions follow a strain or a field, and directions in which it slides are pinned. That can leave one cell's modulus a fifth too high. The moduli are Voigt's averages, an upper bound. Neighbours are counted within 1.32 times the cation's usual distance to its three nearest anions, and their means are over the cations. The mean bond length averages each kind of bond's median. The formation energy is from the elements' crystals and molecules, whose runs had their own cutoff and k-meshes, with no correction. The electrons' responses are plain r²SCAN's. The spectrum is of independent electrons on a finer mesh, with the empty bands raised by HSE06's shift. Tauc's line is fitted where α is 30,000 to 200,000 per cm, and no gap is given where it ends well below the cells' lowest transitions. The index is at 633 nm, from ε∞ in a finite field, with that spectrum's dispersion.", "check_against_measurements": {"summary": "Against measurements on dense films and bulk glasses of oxides and oxynitrides, this method's mean error, and its root-mean-square error in a change, were: density 1% low and 5% (45 cases); Young's modulus 18% low and 21% (29 cases); index 1% high and 3% (34 cases); dielectric constant κ 3% low and 37% (76 cases); Tauc gap 13% low and 23% (31 cases, and 1 with no value). Over amorphous materials of all sorts, they were 1% high and 2% for 50 bond lengths, and 1% high and 13% for 53 coordination numbers. No formation energy or thermal conductivity was compared.", "properties": {"density": {"bar": "met", "least_change_taken_as_resolved": "12%"}, "Young's modulus": {"bar": "missed, with an error in a change of 21% (23% among films), against a bar of 11% and 64% for predicting no change", "least_change_taken_as_resolved": "26%"}, "refractive index": {"bar": "missed, with an error in a change of 4.1% among films, against a bar of 3.5% and 19% for predicting no change", "least_change_taken_as_resolved": "7%"}, "dielectric constant κ": {"bar": "missed, with an error in a change of 37% (45% among films), against a bar of 15% and 90% for predicting no change", "least_change_taken_as_resolved": "57%"}, "Tauc gap": {"bar": "missed, with an error in a change of 23%, against a bar of 9% and 39% for predicting no change", "least_change_taken_as_resolved": "26%"}, "mean bond length": {"bar": "missed, with an error in a change of 2.7% among films, against a bar of 2% and 22% for predicting no change", "least_change_taken_as_resolved": "4%"}, "mean coordination number": {"bar": "missed, with an error in a change of 13% (15% among films), against a bar of 10% and 69% for predicting no change", "least_change_taken_as_resolved": "17%"}}}, "density_g_per_cm3": {"mean": 4.097, "standard_error": 0.023, "cells": 6}, "youngs_modulus_gpa": {"mean": 122.02, "standard_error": 1.387, "cells": 6}, "refractive_index": {"mean": 2.424, "standard_error": 0.012, "cells": 4}, "static_dielectric_constant": {"mean": 31.242, "standard_error": 1.732, "cells": 4}, "tauc_gap_ev": {"mean": 3.988, "standard_error": 0.052, "cells": 4}, "mean_coordination": {"mean": 5.689, "standard_error": 0.036, "cells": 6}, "mean_bond_length_angstrom": {"mean": 1.949, "standard_error": 0.004, "cells": 6}, "formation_energy_ev_per_atom": {"mean": -3.221, "standard_error": 0.006, "cells": 6}, "reuss_lower_bound_on_youngs_modulus_gpa": 109.165, "neighbours": {"Nb": {"O": {"number": 6.038, "median_distance_angstrom": 1.983}}, "O": {"Nb": {"number": 0.393, "median_distance_angstrom": 1.983}, "Ti": {"number": 2.358, "median_distance_angstrom": 1.943}}, "Ti": {"O": {"number": 5.635, "median_distance_angstrom": 1.943}}}, "spectrum": {"note": "Near and below the gap it includes the defect states that so fast a quench leaves.", "photon_energy_ev": [3.0, 3.5, 4.0, 4.5, 5.0, 5.5, 6.0, 6.5, 7.0], "epsilon_2": [0.0, 0.0, 0.043, 1.458, 5.061, 7.45, 7.592, 6.911, 6.335]}, "notes_on_the_results": {"remarks": ["HSE06's highest filled and lowest empty levels at Γ, which may be a defect's, lie 4.18, 4.24, 3.94, 4.10 eV apart in the cells. It puts the six levels on each side of the gap 1.16 eV further apart, on average, than r²SCAN does.", "Tauc's line is fitted to the cells' mean r²SCAN spectrum of independent electrons, raised by that much, where α is 30,000 to 200,000 cm⁻¹. α first reaches 10,000 cm⁻¹ at 4.15 eV and 100,000 cm⁻¹ at 4.50 eV.", "The cells' own indices are 2.417, 2.398, 2.454, 2.426, and those cells' mean density is 4.098 g/cm³."]}, "run_times": ["melt and quench on the learned potential PET-MAD-S 1.6 (with VASP's single points, to correct its pressure), 6 runs (98 to 102 atoms): 5,739 to 6,179 s each on 4 vCPUs (AMD EPYC).", "r²SCAN+rVV10 relaxation in VASP, 6 runs (98 to 102 atoms): 673 to 5,869 s each on 16 vCPUs (AMD EPYC).", "r²SCAN response to a field in VASP, 4 runs (98 to 102 atoms): 999 to 2,272 s each on 16 vCPUs (AMD EPYC, Intel Xeon).", "r²SCAN+rVV10 force constants in VASP, 4 runs (98 to 102 atoms): 997 to 1,742 s each on 16 vCPUs (AMD EPYC, Intel Xeon).", "r²SCAN+rVV10 elastic constants in VASP, 6 runs (98 to 102 atoms): 1,468 to 3,609 s each on 16 vCPUs (AMD EPYC, Intel Xeon).", "HSE06 levels in VASP, 4 runs (98 to 102 atoms): 175 to 415 s each on 16 vCPUs (AMD EPYC, Intel Xeon).", "r²SCAN optical spectrum in VASP, 4 runs (98 to 102 atoms): 902 to 1,324 s each on 16 vCPUs (AMD EPYC)."]}